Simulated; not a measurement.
{"material": "CoGa", "family": "compounds of solder joints and wire bonds", "design": {"compound": "CoGa", "pad": "Co", "solder": "Ga"}, "formula": "CoGa", "started_from": "a measured structure of the plain compound (Monatshefte für Chemie 123, 509, 1992; Crystallography Open Database 1540151)", "space_group_of_that_start": "Pm-3m", "method": "r²SCAN, at 0 K, with the cell and atoms relaxed and without spin–orbit coupling", "check_against_measurements": {"summary": "For plain compounds the change of volume passed its check against diffraction, where differences between two missed by 1.6 percentage points (root mean square, 106 crystals), or 2.1 for those of Fe and Co (19). Differences in the heat missed calorimetry's by 11 kJ for each mole of atoms on 44 crystals, and by 9 on 8 of Fe and Co. Young's modulus was compared with measurements on 15, one of them calculated in another structure, while Fe₃Al, tried later, gave no value. The energy above rivals is unchecked.", "properties": {"change of volume": {"bar": "met", "least_change_taken_as_resolved": "2.2 percentage points"}, "heat of reaction": {"bar": "missed, with an error in a change of 11 kJ for each mole of atoms, against a bar of 8 and 27 for predicting no change", "least_change_taken_as_resolved": "11.1 kJ/mol of atoms"}, "Young's modulus": {"bar": "missed, with an error in a ratio of a factor of 1.33, against a bar of 1.22 and 1.58 for predicting no change", "least_change_taken_as_resolved": "34%"}}}, "warnings": "The compound is in the lowest of the ordered structures that were tried, which isn't always the one that is known, and it may form only when hot or under pressure. Most measured compounds of Cu, Ni, Fe and Co give out more heat than is calculated, so a positive heat needn't mean that one doesn't form. The rivals are the elements and a list of binary compounds, calculated in the same way, with no solid solutions or ternary compounds. Phonons aren't tested.", "volume_change_on_forming_from_the_solid_elements_percent": -22.31, "heat_of_formation_kJ_per_mole_of_atoms": -17.74, "energy_above_its_rivals_kJ_per_mole_of_atoms": -5.23, "rivals_lowest_mixture_by_shares_of_the_atoms": {"Co": 0.333, "CoGa3": 0.667}, "largest_move_of_an_atom_on_relaxing_angstrom": 0.0, "largest_strain_of_the_cells_shape_percent": 0.0, "passes_the_test_of_stability": true, "test_of_stability": "On relaxing, no atom moves by over 0.6 Å and the cell's shape strains by at most 12%. The crystal also lies at most 5 kJ for each mole of atoms above its rivals, or, if the compound without additives already lies above its own rivals, at most 5 kJ more than that.", "volume_cubic_angstrom_per_atom": 11.581, "density_g_per_cm3": 9.224, "structure_before_relaxing": {"cell_angstrom": [[2.878, 0.0, 0.0], [0.0, 2.878, 0.0], [0.0, 0.0, 2.878]], "symbols": ["Co", "Ga"], "fractional_positions": [[0.0, 0.0, 0.0], [0.5, 0.5, 0.5]]}, "structure_after_relaxing": {"cell_angstrom": [[2.8505, 0.0, 0.0], [0.0, 2.8505, 0.0], [-0.0, -0.0, 2.8505]], "symbols": ["Co", "Ga"], "fractional_positions": [[0.0, 0.0, 0.0], [0.5, 0.5, 0.5]]}, "hill_moduli_GPa": {"young": 152.8, "bulk": 185.4, "shear": 56.1}, "elastic_constants_in_the_relaxed_structures_axes_GPa": [[205.5, 175.3, 175.3, -0.0, -0.0, 0.0], [175.3, 205.5, 175.3, -0.0, -0.0, 0.0], [175.3, 175.3, 205.5, -0.0, -0.0, 0.0], [-0.0, -0.0, -0.0, 123.7, -0.0, -0.0], [-0.0, -0.0, -0.0, -0.0, 123.7, -0.0], [0.0, 0.0, 0.0, -0.0, -0.0, 123.7]], "elasticity": "Voigt order xx, yy, zz, yz, xz, xy, with engineering shears, from stresses under strains of about 1% with the atoms relaxed. The moduli are Hill's means for random grains.", "moments_from_a_parallel_start_bohr_magnetons": [0.47, -0.03], "run_times": ["r²SCAN relaxation of the cell, 2 runs (2 atoms): 50 to 114 s each on 4 vCPUs (AMD EPYC).", "r²SCAN relaxation in a strained cell, 3 runs (2 atoms): 69 to 107 s each on 4 vCPUs (AMD EPYC)."]}